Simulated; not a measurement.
{"formula": "Mn3Nb(PO4)6", "space_group": "R3", "property": "magnetic moments under pressure", "method": {"name": "r²SCAN+U (U = 1.7 eV on Mn), from cells of slightly less and more volume with the shape and atoms relaxed, at 0 K", "program": "dft", "known_error": "In our tests of r²SCAN on three strongly magnetic metals, the net moment's fall with pressure was within 12% of the measured one in two of them, but three times too small in YFe₂, and in 29 crystals whose d ln m/d ln V was 1 or more, another meta-GGA found no magnetic order in half, and typically differed by a factor of two in the rest."}, "notes": ["The remaining notes are on the crystal's structure and ground state.", "r²SCAN+U can choose the wrong magnetic order, or give one to a crystal that really has none."], "caution": "Some of these results are doubtful; see the notes after them.", "structure": {"cell": {"a": 8.211, "c": 21.7}, "sites": [["Mn", "3a", 0, 0, 0], ["Mn", "3a", 0, 0, 0.2114], ["Mn", "3a", 0, 0, 0.5069], ["Nb", "3a", 0, 0, 0.7205], ["P", "9b", 0.0046, 0.2909, 0.606], ["P", "9b", 0.0137, 0.7289, 0.1104], ["O", "9b", 0.0784, 0.2177, 0.2606], ["O", "9b", -0.022, 0.7943, 0.7708], ["O", "9b", 0.0825, 0.218, 0.5551], ["O", "9b", 0.018, 0.821, 0.0489], ["O", "9b", 0.1432, 0.4722, 0.3334], ["O", "9b", 0.1946, 0.7383, 0.829], ["O", "9b", 0.1428, 0.5009, 0.6128], ["O", "9b", 0.2107, 0.7631, 0.1231]], "relaxed_in": "r²SCAN+U (U = 1.7 eV on Mn)", "starting_structure": "a calculated one from the Materials Project"}, "values": {"log_moment_slope_with_log_volume": 0.24, "hydrostatic_bulk_modulus_GPa": 65.9}, "ground_state": {"method": "r²SCAN+U", "program": "dft", "energy_above_hull_meV_per_atom": 44, "magnetic_order": "ferrimagnetic", "kind_of_order_is_decided_in_this_method": false}, "notes_on_the_results": {"notes": ["With 2% less and more volume (steps of 0.02 in ln V), and the shape and atoms relaxed, in the same magnetic order, the pressure changes by +1.37 and −1.26 GPa, which is a bulk modulus of 65.9 GPa. Each 1% of volume changes a by 0.32% and c by 0.35%.", "The integral of the spin density's size, which is 0.31 μB per atom, changes by −0.47% when squeezed and by +0.48% when stretched, so d ln m/d ln V is 0.24. The net moment doesn't change.", "Its elastic constants didn't settle whether the structure is mechanically stable, and these results are for it with its symmetry kept.", "The remaining notes are on the crystal's structure and ground state.", "The crystal's relaxation moved far from the starting structure.", "The magnetic order is undecided, since the lowest states are too close to rank with confidence.", "The ground state's Fermi level lies less than 0.1 eV below a gap of about 1.8 eV, with 1 hole between them for every 34 atoms. A functional without exact exchange, or a high symmetry, can spread out a carrier that the real crystal traps.", "The crystal comes out as a metal with its U, which suits insulators: a U favours moments, and an order of charges or orbitals that would open a gap can be missed."]}, "run_times": {"this_property": ["r²SCAN+U relaxation in a fixed cell, 5 runs (34 atoms, 6×6×6 k-mesh, spin-polarised): from 1.7 min to 4.8 min (both of those: 3 steps) on 16 vCPUs, summing to 15 min."]}}